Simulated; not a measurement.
{"material": "amorphous Hf₆₇Al₂₅Zr₈ oxynitride with 48% N", "family": "amorphous high-κ oxides", "design": {"base": "Hf", "second": "Zr", "second_percent": 8, "third": "Al", "third_percent": 25, "fourth": null, "fourth_percent": 0, "nitrogen": 48}, "nominal_atomic_percent": {"Al": 9.95, "Hf": 26.67, "N": 28.89, "O": 31.3, "Zr": 3.18}, "method": "One cell of this glass, which learned potentials quenched from the melt and DFT then relaxed. One cell's values scatter about the glass's. Springs kept the hot anions from pairing. So fast a quench leaves more disorder than a real glass has, and the composition may really crystallise or unmix. VASP then calculated the cells in r²SCAN+rVV10 at one k-point, without spin. A cell counts as relaxed if no force is over 0.15 eV/Å. A learned potential proposes how the ions follow a strain or a field, and directions in which it slides are pinned. That can leave one cell's modulus a fifth too high. The moduli are Voigt's averages, an upper bound. Neighbours are counted within 1.32 times the cation's usual distance to its three nearest anions, and their means are over the cations. The mean bond length averages each kind of bond's median. The formation energy is from the elements' crystals and molecules, whose runs had their own cutoff and k-meshes, with no correction. The electrons' responses are plain r²SCAN's. The spectrum is of independent electrons on a finer mesh, with the empty bands raised by HSE06's shift. Tauc's line is fitted where α is 30,000 to 200,000 per cm, and no gap is given where it ends well below the cells' lowest transitions. The index is at 633 nm, from ε∞ in a finite field, with that spectrum's dispersion.", "check_against_measurements": {"summary": "Against measurements on dense films and bulk glasses of oxides and oxynitrides, this method's mean error, and its root-mean-square error in a change, were: density 1% low and 5% (45 cases); Young's modulus 18% low and 21% (29 cases); index 1% high and 3% (34 cases); dielectric constant κ 3% low and 37% (76 cases); Tauc gap 13% low and 23% (31 cases, and 1 with no value). Over amorphous materials of all sorts, they were 1% high and 2% for 50 bond lengths, and 1% high and 13% for 53 coordination numbers. No formation energy or thermal conductivity was compared.", "properties": {"density": {"bar": "met", "least_change_taken_as_resolved": "12%"}, "Young's modulus": {"bar": "missed, with an error in a change of 21% (23% among films), against a bar of 11% and 64% for predicting no change", "least_change_taken_as_resolved": "26%"}, "refractive index": {"bar": "missed, with an error in a change of 4.1% among films, against a bar of 3.5% and 19% for predicting no change", "least_change_taken_as_resolved": "7%"}, "dielectric constant κ": {"bar": "missed, with an error in a change of 37% (45% among films), against a bar of 15% and 90% for predicting no change", "least_change_taken_as_resolved": "57%"}, "Tauc gap": {"bar": "missed, with an error in a change of 23%, against a bar of 9% and 39% for predicting no change", "least_change_taken_as_resolved": "26%"}, "mean bond length": {"bar": "missed, with an error in a change of 2.7% among films, against a bar of 2% and 22% for predicting no change", "least_change_taken_as_resolved": "4%"}, "mean coordination number": {"bar": "missed, with an error in a change of 13% (15% among films), against a bar of 10% and 69% for predicting no change", "least_change_taken_as_resolved": "17%"}}}, "atoms_in_the_cell": {"Al": 10, "Hf": 26, "N": 28, "O": 31, "Zr": 3}, "density_g_per_cm3": 8.178, "youngs_modulus_gpa": 169.657, "mean_coordination": 5.538, "mean_bond_length_angstrom": 2.081, "formation_energy_ev_per_atom": -2.639, "static_dielectric_constant": 20.307, "refractive_index": 2.326, "tauc_gap_ev": 3.598, "bulk_modulus_gpa": 134.704, "shear_modulus_gpa": 65.754, "electronic_dielectric_constant": 5.125, "hse06_gap_between_levels_at_gamma_ev": 3.736, "failures": [], "structure_from_the_learned_potential": {"cubic_cell_side_angstrom": 10.732, "positions_angstrom": {"Al": [[5.453, 3.905, 9.782], [5.689, 9.574, 8.211], [10.211, 7.7, 3.952], [7.939, 10.134, 1.518], [9.457, 3.497, 3.631], [1.537, 8.78, 9.229], [2.938, 10.184, 6.567], [10.319, 5.163, 6.209], [4.955, 6.304, 7.568], [3.602, 8.344, 3.644]], "Hf": [[3.116, 3.366, 2.083], [7.638, 7.512, 7.064], [5.013, 1.99, 7.338], [2.695, 1.312, 10.112], [0.11, 9.868, 6.616], [6.634, 1.608, 3.906], [5.838, 9.389, 5.43], [3.488, 5.982, 0.134], [9.657, 0.231, 3.979], [9.456, 6.119, 1.499], [1.662, 2.335, 4.993], [7.46, 4.171, 6.463], [4.12, 5.113, 4.873], [0.927, 3.917, 10.557], [6.225, 0.997, 10.499], [6.49, 7.431, 10.722], [2.184, 4.354, 7.557], [1.915, 7.17, 6.16], [8.814, 9.443, 9.125], [10.729, 1.993, 7.724], [3.849, 9.084, 0.314], [7.857, 0.887, 6.736], [6.516, 4.022, 1.873], [9.991, 6.621, 8.818], [1.434, 5.762, 3.22], [4.127, 0.512, 2.689]], "N": [[3.391, 5.853, 6.736], [7.688, 0.044, 4.691], [4.582, 10.724, 7.193], [6.508, 2.334, 5.887], [4.673, 7.341, 1.11], [2.556, 4.077, 3.957], [1.882, 2.379, 0.795], [9.685, 10.277, 2.028], [7.928, 7.54, 9.253], [9.882, 5.211, 10.361], [0.336, 7.444, 2.224], [3.026, 6.719, 4.123], [5.564, 9.405, 10.015], [5.541, 7.986, 7.255], [7.845, 2.971, 2.999], [0.628, 3.533, 6.409], [2.064, 5.07, 1.337], [8.741, 5.535, 7.472], [1.612, 0.736, 6.321], [7.449, 9.696, 7.395], [6.912, 3.041, 0.007], [10.583, 9.315, 4.686], [10.559, 8.407, 10.029], [0.804, 6.001, 7.583], [7.35, 5.832, 1.272], [2.0, 10.135, 10.413], [0.326, 6.376, 4.952], [1.803, 8.901, 7.414]], "O": [[9.763, 0.914, 6.076], [5.353, 8.538, 3.612], [8.73, 2.704, 7.587], [3.56, 3.144, 6.394], [10.284, 4.65, 2.553], [4.597, 4.241, 0.704], [5.013, 0.34, 4.405], [4.466, 2.398, 9.347], [10.123, 2.687, 9.672], [3.098, 9.464, 2.329], [6.62, 1.15, 8.512], [1.735, 2.497, 8.734], [8.003, 10.673, 10.537], [5.665, 5.313, 3.475], [7.234, 7.867, 5.098], [10.618, 2.14, 3.899], [9.657, 8.27, 7.358], [10.153, 0.091, 8.395], [2.602, 1.51, 3.286], [6.53, 0.441, 1.917], [7.372, 8.464, 1.512], [2.4, 4.794, 9.501], [8.737, 6.923, 3.326], [5.944, 5.481, 6.236], [2.75, 7.669, 9.958], [4.28, 0.641, 0.605], [5.077, 5.756, 9.338], [6.487, 3.861, 8.293], [5.01, 2.527, 2.684], [9.031, 4.326, 5.136], [3.432, 9.098, 5.245]], "Zr": [[8.453, 3.775, 9.428], [6.743, 7.094, 3.106], [0.458, 9.225, 1.149]]}}, "structure_relaxed_by_dft": {"cubic_cell_side_angstrom": 10.723, "positions_angstrom": {"Al": [[5.456, 3.893, 9.778], [5.634, 9.546, 8.189], [10.219, 7.727, 3.925], [7.884, 10.102, 1.541], [9.466, 3.505, 3.591], [1.522, 8.764, 9.235], [2.893, 10.2, 6.588], [10.33, 5.185, 6.176], [4.95, 6.31, 7.563], [3.603, 8.343, 3.69]], "Hf": [[3.121, 3.346, 2.088], [7.616, 7.432, 7.049], [5.022, 2.003, 7.341], [2.697, 1.309, 10.082], [0.044, 9.86, 6.617], [6.612, 1.616, 3.954], [5.986, 9.408, 5.433], [3.472, 5.961, 0.142], [9.635, 0.28, 3.96], [9.466, 6.144, 1.451], [1.674, 2.339, 4.98], [7.499, 4.151, 6.442], [4.136, 5.085, 4.878], [0.929, 3.885, 10.546], [6.22, 0.971, 10.489], [6.463, 7.368, 10.705], [2.186, 4.398, 7.555], [1.972, 7.229, 6.104], [8.716, 9.406, 9.127], [0.019, 2.014, 7.69], [3.845, 9.061, 0.315], [7.92, 0.876, 6.8], [6.522, 3.992, 1.881], [10.024, 6.617, 8.779], [1.454, 5.77, 3.21], [4.168, 0.496, 2.667]], "N": [[3.409, 5.861, 6.71], [7.683, 0.036, 4.725], [4.552, 0.004, 7.196], [6.537, 2.313, 5.914], [4.66, 7.332, 1.111], [2.546, 4.075, 3.963], [1.898, 2.351, 0.798], [9.632, 10.256, 2.029], [7.9, 7.485, 9.243], [9.888, 5.202, 10.319], [0.358, 7.464, 2.197], [3.065, 6.683, 4.11], [5.565, 9.379, 10.0], [5.52, 7.983, 7.212], [7.861, 2.905, 2.996], [0.633, 3.547, 6.4], [2.059, 5.035, 1.332], [8.772, 5.533, 7.441], [1.584, 0.796, 6.432], [7.391, 9.667, 7.372], [6.904, 3.018, 0.017], [10.553, 9.353, 4.674], [10.507, 8.426, 10.007], [0.836, 6.017, 7.548], [7.357, 5.805, 1.278], [1.988, 10.131, 10.401], [0.354, 6.418, 4.938], [1.745, 8.923, 7.431]], "O": [[9.784, 0.961, 5.991], [5.354, 8.459, 3.718], [8.736, 2.739, 7.567], [3.594, 3.17, 6.366], [10.271, 4.662, 2.507], [4.609, 4.231, 0.721], [5.021, 0.266, 4.402], [4.439, 2.425, 9.325], [10.1, 2.657, 9.68], [3.167, 9.45, 2.345], [6.628, 1.15, 8.517], [1.698, 2.561, 8.776], [7.97, 10.646, 10.564], [5.706, 5.277, 3.508], [7.334, 7.871, 5.086], [10.649, 2.167, 3.85], [9.61, 8.268, 7.362], [9.849, 0.163, 8.261], [2.646, 1.508, 3.309], [6.458, 0.391, 1.948], [7.345, 8.427, 1.516], [2.405, 4.804, 9.503], [8.764, 6.925, 3.291], [6.029, 5.529, 6.284], [2.732, 7.655, 9.957], [4.273, 0.639, 0.578], [5.095, 5.75, 9.341], [6.474, 3.831, 8.272], [5.03, 2.535, 2.723], [9.054, 4.337, 5.097], [3.165, 9.047, 5.249]], "Zr": [[8.45, 3.753, 9.435], [6.771, 7.072, 3.124], [0.428, 9.248, 1.137]]}}, "run_times": ["melt and quench on the learned potential PET-MAD-S 1.6 (with VASP's single points, to correct its pressure), 6 runs (98 to 103 atoms): 5,243 to 11,528 s each on 4 vCPUs (AMD EPYC).", "r²SCAN+rVV10 relaxation in VASP, 6 runs (98 to 103 atoms): 365 to 962 s each on 16 vCPUs (AMD EPYC, Intel Xeon).", "r²SCAN response to a field in VASP, 4 runs (98 to 103 atoms): 1,113 to 2,957 s each on 16 vCPUs (AMD EPYC).", "r²SCAN+rVV10 force constants in VASP, 4 runs (98 to 103 atoms): 361 to 891 s each on 16 vCPUs (AMD EPYC, Intel Xeon).", "r²SCAN+rVV10 elastic constants in VASP, 6 runs (98 to 103 atoms): 887 to 3,402 s each on 16 vCPUs (AMD EPYC, Intel Xeon).", "HSE06 levels in VASP, 4 runs (98 to 103 atoms): 156 to 285 s each on 16 vCPUs (AMD EPYC).", "r²SCAN optical spectrum in VASP, 4 runs (98 to 103 atoms): 401 to 883 s each on 16 vCPUs (AMD EPYC, Intel Xeon)."]}